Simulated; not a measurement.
{"formula": "ZrNi6Ga6", "space_group": "Immm", "property": "magnetic ground state among collinear orders", "method": {"name": "r²SCAN", "program": "dft", "known_error": "On metals of V to Ni other than oxides and halides in our tests, it told rightly whether a magnet has a net moment or is an antiferromagnet in 82 of 96, made strong magnets' net moments 14% too large on average, and gave moments to 13 of 22 that have no magnetic order. Its competing phases and elements may have used any of our builds. Put on one zero, their energies agreed within 0.13 meV per atom in nine of ten, but about one magnetic run in fifty ended in another state."}, "notes": ["The moments are spins alone, and a site's is that within a sphere whose radius is about 0.4 of its atom's shortest bond.", "A label such as Ni1 counts that element's sites, in the structure's order.", "The polarisation is averaged over about 0.1 eV.", "Moments that are too large can reverse the polarisation's sign, as they do in iron.", "In our tests r²SCAN made most magnetic metals' net moments too large, a few by over half. A weak moment can be several times too large, and even a large one may not be real."], "caution": "Some of these results are doubtful; see the notes after them.", "structure": {"cell": {"a": 4.927, "b": 8.095, "c": 8.507}, "sites": [["Zr", "2a", 0, 0, 0], ["Ni", "4h", 0, 0.261, 0.5], ["Ni", "8k", 0.25, 0.25, 0.25], ["Ga", "4g", 0, 0.3388, 0], ["Ga", "4i", 0, 0, 0.3425], ["Ga", "4j", 0.5, 0, 0.1798]], "relaxed_in": "r²SCAN", "starting_structure": "a calculated one from the Alexandria database"}, "values": {"magnetic_order": "ferromagnetic", "kind_of_order_is_decided_in_this_method": false, "net_moment_μB_per_formula_unit": 0.99, "magnetisation_T": 0.068, "site_moments_μB": {"Zr": 0.04, "Ni1": 0.19, "Ni2": 0.17}, "spin_polarisation_at_fermi_level_percent": 28, "list_of_orders": [{"order": "parallel spins", "energy_meV_per_magnetic_atom": 0}, {"order": "spins opposed in all of the Ni1–Ni1 pairs at 3.87 Å", "energy_meV_per_magnetic_atom": 0.5}, {"order": "no moments", "energy_meV_per_magnetic_atom": 3.2}]}, "ground_state": {"method": "r²SCAN", "program": "dft", "energy_above_hull_meV_per_atom": 13}, "notes_on_the_results": {"notes": ["By their coarse meshes of k-points, the list's energies can be several meV off.", "The magnetic order is undecided, since the lowest states are too close to rank with confidence. One of them has opposed spins and no net moment, and the values are for another. DFT often gives a metal weak moments that the real one lacks, so this one's may not be real.", "This is the lowest state found from 18 collinear starts. The list's distances and energies, per Ni, are from rougher runs with fewer k-points, on the structure relaxed from parallel spins. With the two compared states relaxed and with the full k-points, the best other state lies 0.1 meV per Ni higher."]}}